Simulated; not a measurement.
{"formula": "ScZnGa", "space_group": "P6_3/mmc", "property": "Bader charges", "method": {"name": "r²SCAN, with Bader's analysis of the density", "program": "our DFT code", "known_error": "In our tests on over 100 crystals, our DFT code's and VASP's mean charges of an element differed by 0.01 e in the median, and by about 0.3 e at most, in perchlorates, where our DFT code's match a calculation with all the electrons."}, "notes": ["A Bader charge is not an oxidation state: in a salt it's usually smaller, and in an alloy it also counts how the atoms share the space.", "Our own script averages the atoms' charges, and gives any maximum of the density on a bond between two like atoms of a non-metal or metalloid to those atoms.", "Electrons between the atoms, as in an electride, count as an atom's unless the density has a maximum there."], "caution": "The crystal's structure or ground state is in some doubt; see the notes after the results.", "structure": {"cell": {"a": 4.273, "c": 6.563}, "sites": [["Sc", "2a", 0, 0, 0], ["Zn", "2c", "1/3", "2/3", 0.25], ["Ga", "2d", "1/3", "2/3", 0.75]], "relaxed_in": "r²SCAN", "starting_structure": "a calculated one from the Alexandria database"}, "values": {"mean_charges_e": {"Sc": 1.48, "Zn": -0.55, "Ga": -0.93}, "mean_basin_volumes_Å3": {"Sc": 11.9, "Zn": 18.2, "Ga": 21.8}}, "ground_state": {"method": "r²SCAN", "program": "our DFT code", "energy_above_hull_meV_per_atom": 41, "magnetic_order": "none"}, "notes_on_the_results": {"notes": ["The remaining notes are on the crystal's structure and ground state.", "The crystal lies 41 meV per atom above another structure of this formula, one from our own calculations in space group P6_3mc."]}, "run_times": {"this_property": ["Our DFT code, r²SCAN single point with Bader charges (6 atoms, 1,152 k-points): 20 s on 4 vCPUs (AMD EPYC)."]}}